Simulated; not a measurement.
{"formula": "La3Ti2N6", "space_group": "I4/mmm", "property": "Bader charges", "method": {"name": "r²SCAN, with Bader's analysis of the density", "program": "our DFT code", "known_error": "In our tests on over 100 crystals, our DFT code's and VASP's mean charges of an element differed by 0.01 e in the median, and by about 0.3 e at most, in perchlorates, where our DFT code's match a calculation with all the electrons."}, "notes": ["Sites are numbered by element in the order of the structure's list, and are given only where an element's atoms differ by 0.05 e or more.", "A Bader charge is not an oxidation state: in a salt it's usually smaller, and in an alloy it also counts how the atoms share the space.", "Our own script averages the atoms' charges, and gives any maximum of the density on a bond between two like atoms of a non-metal or metalloid to those atoms.", "Electrons between the atoms, as in an electride, count as an atom's unless the density has a maximum there."], "values": {"mean_charges_e": {"La": 1.91, "Ti": 1.97, "N": -1.61}, "charges_of_unlike_sites_e": {"N1": -1.67, "N2": -1.58}, "mean_basin_volumes_Å3": {"La": 18.9, "Ti": 8.0, "N": 14.6}}, "structure": {"cell": {"a": 3.956, "c": 20.449}, "sites": [["La", "2a", 0, 0, 0], ["La", "4e", 0, 0, 0.1822], ["Ti", "4e", 0, 0, 0.3963], ["N", "4e", 0, 0, 0.3038], ["N", "8g", 0, 0.5, 0.0839]], "relaxed_in": "r²SCAN", "starting_structure": "a calculated one, made by putting other elements into a structure from the Materials Project or the Crystallography Open Database and relaxing it with the learned potential PET-OMat"}, "ground_state": {"method": "r²SCAN", "program": "our DFT code", "energy_above_hull_meV_per_atom": 0, "magnetic_order": "none"}, "run_times": {"this_property": ["Our DFT code, r²SCAN single point with Bader charges (11 atoms, 675 k-points): 20 s on 4 vCPUs (AMD EPYC)."]}}